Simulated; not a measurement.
{"formula": "MoS2", "space_group": "R3m", "property": "a dopant's or impurity's charge states, levels and formation energy", "of": {"defect": "Cu on Mo's site"}, "series": ["Guests on Mo's site in MoS2 (R3m)", "Cu on Mo's site in different crystals"], "results": {"r²SCAN+rVV10": {"method": {"name": "r²SCAN+rVV10 supercell at one k-point, searched from several starting structures in PBEsol, corrected for its size, and set against HSE06's band edges, with the energies of the states that are stable or nearly so from a larger supercell of 96 atoms at four k-points", "program": "VASP 6.6.1 for the supercells and the alignment of the band edges, and our DFT code for the host's permittivities, gap in HSE06 and competing phases, with our own scripts for the search, the relaxations and the size correction", "known_error": "As it's run here, against 45 measured levels of 3d metals on a site (19 in Si or Ge), this method was 0.21 eV off on average, or 17% of the gap (101% at worst), and mostly too high, where guessing mid-gap is 24% off. Any that it didn't find in the gap (8) count as at its edge. That missed our pass mark, since it often mistook the change from one guest to another. As it's run here, 30 levels of 3d metals were 0.19 eV from measured ones on average, or 22% of their mean depth, and mostly too high. Any that it didn't find in the gap (1) count as at its edge. The tests of the method as it's run here weren't blind: the calculation, and our rules for which values count, were refined after results on those cases had been seen, though nothing was fitted to them. With earlier builds and no larger supercell, a blind test passed our mark on 28 levels of Ti to Cu, nearly all in tetrahedral semiconductors, whose depths were 0.18 eV from measured ones on average (21% of the mean depth), though both in gaps of over 3.5 eV were 0.8 eV too high. Formation energies were checked only for 8 interstitial 3d metals in Si, and were 0.43 eV (16%) from measured ones on average, and mostly too low.", "formation_energies": "They are VASP's, all lowered by 0.04 eV, which is our DFT code's difference from it on single points at a charge of −1, each with its own elements. That is because VASP's PAW files here are lighter."}, "values": {"host_band_gap_in_HSE06_eV": 1.43, "stable_charges": [0, -1, -2], "transition_levels": [{"charges": "0/-1", "above_valence_band_eV": 0.43, "below_conduction_band_eV": 1.0}, {"charges": "-1/-2", "above_valence_band_eV": 0.98, "below_conduction_band_eV": 0.45}], "formation_energy_with_fermi_level_at_valence_band_top_eV": {"+2": 4.11, "+1": 3.65, "0": 3.65, "-1": 4.08, "-2": 5.06, "-3": 6.5, "-4": 8.37}, "formation_energy_with_fermi_level_in_mid_gap_eV": 3.36, "growth_for_these_energies": {"favours_the_defect": "most", "chemical_potentials_from_elements_at_0_K_eV": {"Cu": -0.49, "Mo": -2.82}, "in_equilibrium_with": ["solid CuS₂ from the Materials Project"]}, "capture_of_a_carrier": {"check_of_the_relaxation_energy": {"method": "r²SCAN+rVV10 in VASP, on its own structures, corrected for each cell's size", "in_the_first_supercell_at_one_k_point_eV": 0.03, "in_96_atoms_with_four_k_points_eV": 0.02}, "charge_before": 0, "captures": "electron", "zero_phonon_line_eV": 1.0, "relaxation_energy_eV": 0.03, "mean_phonon_energy_meV": null, "huang_rhys_factor": null, "classical_barrier_to_nonradiative_capture_eV": null, "emission_peak_if_radiative_eV": 0.97, "emission_width_at_300_K_eV": 0.09}}, "bader_charges": {"method": "Bader's partition of r²SCAN+rVV10's density in our DFT code, on VASP's structures and spins, in units of e. They are usually much smaller than formal charges.", "by_the_cell's_charge": {"0": {"guest": 0.67, "atom_that_it_replaces": 1.33, "nearest_neighbours": [{"element": "S", "count": 5, "mean_charge": -0.62, "in_the_perfect_crystal": -0.66}]}, "−1": {"guest": 0.67, "atom_that_it_replaces": 1.33, "nearest_neighbours": [{"element": "S", "count": 5, "mean_charge": -0.65, "in_the_perfect_crystal": -0.66}]}, "−2": {"guest": 0.64, "atom_that_it_replaces": 1.33, "nearest_neighbours": [{"element": "Mo", "count": 2, "mean_charge": 1.32, "in_the_perfect_crystal": 1.33}, {"element": "S", "count": 4, "mean_charge": -0.67, "in_the_perfect_crystal": -0.66}]}}}, "second_code": {"method": "Our DFT code repeated the stable states in r²SCAN+rVV10 as single points on VASP's structures and spins, with its own PAW files and its own energies of the elements. It then searched each for a lower electronic state, with the spin free and the atoms held. The structures, the band edges, any change in a larger supercell and any hydrogen-like estimate are taken from the first calculation, so those aren't checked.", "levels_above_valence_band": {"(0/−1)": {"VASP_eV": 0.43, "dft_eV": 0.4, "difference_as_percent_of_the_gap": -1.6}, "(−1/−2)": {"VASP_eV": 0.98, "dft_eV": 0.96, "difference_as_percent_of_the_gap": -1.5}}, "formation_energy_from_the_elements_in_mid_gap": {"VASP_eV": 5.73, "dft_eV": 5.69, "difference_as_percent": -0.6}, "search_by_charge": {"0": "It found no state more than 0.05 eV lower.", "−1": "It found no state more than 0.05 eV lower.", "−2": "It found no state more than 0.05 eV lower."}}}, "HSE06": {"method": {"name": "HSE06 supercell at one k-point, with the atoms relaxed from where r²SCAN+rVV10 left them after a search in PBEsol, and also from where the other hybrid did, and corrected for its size, with r²SCAN+rVV10's changes of energy in a larger supercell of 96 atoms at four k-points", "program": "Our DFT code, after the semilocal runs in VASP 6.6.1, with our own scripts for the search, the relaxations and the size correction", "known_error": "As it's run here, against 45 measured levels of 3d metals on a site (19 in Si or Ge), this method was 0.18 eV off on average, or 16% of the gap (101% at worst), where guessing mid-gap is 24% off. Any that it didn't find in the gap (7) count as at its edge. That missed our pass mark, since it often mistook the change from one guest to another. As it's run here, 30 levels of 3d metals were 0.18 eV from measured ones on average, or 21% of their mean depth. Any that it didn't find in the gap (5) count as at its edge. The tests of the method as it's run here weren't blind: the calculation, and our rules for which values count, were refined after results on those cases had been seen, though nothing was fitted to them."}, "values": {"host_band_gap_eV": 1.3, "stable_charges": [0, -1, -2, -3], "transition_levels": [{"charges": "0/-1", "above_valence_band_eV": 0.21, "below_conduction_band_eV": 1.08}, {"charges": "-1/-2", "above_valence_band_eV": 0.8, "below_conduction_band_eV": 0.5}, {"charges": "-2/-3", "above_valence_band_eV": 1.23, "below_conduction_band_eV": 0.06}], "capture_of_a_carrier": {"check_of_the_relaxation_energy": {"method": "r²SCAN+rVV10 in VASP, on its own structures, corrected for each cell's size", "in_the_first_supercell_at_one_k_point_eV": 0.03, "in_96_atoms_with_four_k_points_eV": 0.02}, "charge_before": 0, "captures": "electron", "zero_phonon_line_eV": 1.08, "relaxation_energy_eV": 0.04, "mean_phonon_energy_meV": null, "huang_rhys_factor": null, "classical_barrier_to_nonradiative_capture_eV": null, "emission_peak_if_radiative_eV": 1.05, "emission_width_at_300_K_eV": 0.1}}}, "DD-RSH-CAM": {"method": {"name": "DD-RSH-CAM supercell at one k-point, with the atoms relaxed from where r²SCAN+rVV10 left them after a search in PBEsol, and also from where the other hybrid did, and corrected for its size, with r²SCAN+rVV10's changes of energy in a larger supercell of 96 atoms at four k-points", "program": "Our DFT code, after the semilocal runs in VASP 6.6.1, with our own scripts for the search, the relaxations and the size correction", "known_error": "As it's run here, against 42 measured levels of 3d metals on a site (19 in Si or Ge), this method was 0.23 eV off on average, or 19% of the gap (89% at worst), where guessing mid-gap is 24% off. Any that it didn't find in the gap (7) count as at its edge. That missed our pass mark, since it often mistook the change from one guest to another. It gave no value for 3 more. As it's run here, 27 levels of 3d metals were 0.44 eV from measured ones on average, or 51% of their mean depth. We count that as a miss. Any that it didn't find in the gap (7) count as at its edge. It gave no value for 3 more, which may be the harder ones. The tests of the method as it's run here weren't blind: the calculation, and our rules for which values count, were refined after results on those cases had been seen, though nothing was fitted to them."}, "values": {"host_band_gap_eV": 1.32, "stable_charges": [0, -1, -2, -3], "transition_levels": [{"charges": "0/-1", "above_valence_band_eV": 0.18, "below_conduction_band_eV": 1.14}, {"charges": "-1/-2", "above_valence_band_eV": 0.73, "below_conduction_band_eV": 0.59}, {"charges": "-2/-3", "above_valence_band_eV": 1.2, "below_conduction_band_eV": 0.12}], "capture_of_a_carrier": {"check_of_the_relaxation_energy": {"method": "r²SCAN+rVV10 in VASP, on its own structures, corrected for each cell's size", "in_the_first_supercell_at_one_k_point_eV": 0.03, "in_96_atoms_with_four_k_points_eV": 0.02}, "charge_before": 0, "captures": "electron", "zero_phonon_line_eV": 1.14, "relaxation_energy_eV": 0.05, "mean_phonon_energy_meV": null, "huang_rhys_factor": null, "classical_barrier_to_nonradiative_capture_eV": null, "emission_peak_if_radiative_eV": 1.09, "emission_width_at_300_K_eV": 0.12}}}}, "agreement": "The functionals r²SCAN+rVV10, HSE06 and DD-RSH-CAM agree that this defect can turn negative (an acceptor level), but not on its charges: in r²SCAN+rVV10 it is stable at a charge of 0, −1 and −2; in HSE06 and DD-RSH-CAM at 0, −1, −2 and −3. A level counts here however deep it is, and needn't dope the crystal. Of the levels that can be compared, (0/−1) differs most: r²SCAN+rVV10, HSE06 and DD-RSH-CAM put it 30%, 16% and 14% of the way up their gaps, and differ by 16% of the gap. These results aren't independent: the hybrids start from r²SCAN+rVV10's structures and spins, or from each other's, and try no other charge, and r²SCAN+rVV10 takes HSE06's band edges.", "formation_energy_from_the_elements_in_mid_gap": {"about": "The guest comes from its element at 0 K, and any atom that it replaces returns to its own, so no compound limits their chemical potentials. The Fermi level is in the middle of HSE06's gap, and each method has its own lowest charge there. The elements have r²SCAN's structures and magnetic orders in each method, but for weak moments and moves worth under 0.05 eV, and any change that r²SCAN found in a larger supercell is added in each. Unless it's noted otherwise, the r²SCAN and rev-vdW-DF2 values are VASP's, shifted by our DFT code's difference from it on single points in r²SCAN. The HSE06 value comes from the same code and supercells as its levels, with no dispersion forces. The rev-vdW-DF2 value comes from single points in VASP on r²SCAN's structures and spins, at each charge within 0.5 eV of the lowest in r²SCAN. HSE06's and rev-vdW-DF2's formation energies haven't been checked against measurements. HSE06's value rests on elemental Mo, and a hybrid is poorly suited to a metal with partly filled d bands.", "r²SCAN+rVV10": {"program": "VASP, shifted towards our DFT code", "charge": -1, "energy_eV": 5.69}, "HSE06": {"program": "our DFT code", "charge": -1, "energy_eV": 5.92, "by_charge_with_fermi_level_at_valence_band_top_eV": {"0": 6.36, "−1": 6.57, "−2": 7.37, "−3": 8.61}}, "rev-vdW-DF2": {"program": "VASP, shifted towards our DFT code", "charge": -1, "energy_eV": 5.71}, "agreement": {"on_the_sign": "they agree", "spread_eV": 0.23, "spread_as_percent_of_the_mean_size": 4}}, "explaining_quantities": {"about": "These are for the first supercell, and the charges that came out stable, except those whose energy is only an estimate. Each functional relaxes from the last one's structure, and stops once it's predicted to gain under 8 meV more (16 in r²SCAN, after its first step), so distances may be a few hundredths of an Å off its own minimum, or still the last one's. One k-point can split bonds that should be equal, by as much as 6% for a soft centre in a narrow gap, and so a splitting of that size doesn't show a real distortion. A guest's move off its site may be false too. Orbitals are Kohn–Sham ones at the supercell's one k-point, which misses the band edges, and count from that functional's own valence-band top with no correction for the cell's charge, so they aren't transition levels. The nearest atoms needn't all be bonded.", "host_band_edges_on_r²SCAN+rVV10's_structure_with_the_mean_potentials_aligned": {"r²SCAN+rVV10": {"valence_band_top_eV": 0.0, "conduction_band_bottom_eV": 1.03}, "HSE06": {"valence_band_top_eV": -0.29, "conduction_band_bottom_eV": 1.14}}, "host_static_permittivity_in_r²SCAN_principal_values": [5.9, 14.9, 14.9], "r²SCAN+rVV10": {"moments_and_shares": "within VASP's atomic spheres", "nearest_atoms_of_the_replaced_atom_Å": {"S": [2.4, 2.4, 2.4, 2.4, 2.4, 2.4]}, "by_charge": {"0": {"no_atom_moved_in_this_functional": true, "nearest_atoms_Å": {"S": [2.31, 2.31, 2.38, 2.38, 2.46], "Mo": [2.93]}, "guest_off_its_site_Å": 0.41, "largest_move_of_a_host_atom_Å": 0.23, "the_cell's_moment_μB": 3, "moment_on_the_guest_μB": 0.42, "highest_filled_orbital": {"eV": -0.21, "percent_on_the_guest": 10}, "lowest_empty_orbital": {"eV": 0.02, "percent_on_the_guest": 4}}, "-1": {"no_atom_moved_in_this_functional": true, "nearest_atoms_Å": {"S": [2.29, 2.29, 2.35, 2.35, 2.47], "Mo": [2.91]}, "guest_off_its_site_Å": 0.43, "largest_move_of_a_host_atom_Å": 0.2, "the_cell's_moment_μB": 4, "moment_on_the_guest_μB": 0.47, "highest_filled_orbital": {"eV": -0.08, "percent_on_the_guest": 6}, "lowest_empty_orbital": {"eV": 0.31, "percent_on_the_guest": 9}}, "-2": {"nearest_atoms_Å": {"S": [2.28, 2.28, 2.29, 2.29], "Mo": [2.76, 2.76]}, "guest_off_its_site_Å": 0.57, "largest_move_of_a_host_atom_Å": 0.13, "the_cell's_moment_μB": 1, "moment_on_the_guest_μB": 0.38, "highest_filled_orbital": {"eV": 0.03, "percent_on_the_guest": 6}, "lowest_empty_orbital": {"eV": 0.39, "percent_on_the_guest": 11}}}}, "HSE06": {"moments_and_shares": "Hirshfeld's and Voronoi's, in our DFT code", "nearest_atoms_of_the_replaced_atom_Å": {"S": [2.39, 2.39, 2.39, 2.39, 2.39, 2.39]}, "by_charge": {"0": {"nearest_atoms_Å": {"S": [2.3, 2.3, 2.37, 2.37, 2.47], "Mo": [2.95]}, "guest_off_its_site_Å": 0.41, "largest_move_of_a_host_atom_Å": 0.24, "the_cell's_moment_μB": 3, "moment_on_the_guest_μB": 0.48, "highest_filled_orbital": {"eV": -0.39, "percent_on_the_guest": 5}, "lowest_empty_orbital": {"eV": 0.35, "percent_on_the_guest": 3}}, "-1": {"nearest_atoms_Å": {"S": [2.29, 2.29, 2.34, 2.35, 2.49], "Mo": [2.92]}, "guest_off_its_site_Å": 0.42, "largest_move_of_a_host_atom_Å": 0.21, "the_cell's_moment_μB": 4, "moment_on_the_guest_μB": 0.53, "highest_filled_orbital": {"eV": -0.22, "percent_on_the_guest": 4}, "lowest_empty_orbital": {"eV": 0.71, "percent_on_the_guest": 5}}, "-2": {"nearest_atoms_Å": {"S": [2.28, 2.28, 2.28, 2.28], "Mo": [2.79, 2.79]}, "guest_off_its_site_Å": 0.55, "largest_move_of_a_host_atom_Å": 0.13, "the_cell's_moment_μB": 1, "moment_on_the_guest_μB": 0.46, "highest_filled_orbital": {"eV": -0.12, "percent_on_the_guest": 3}, "lowest_empty_orbital": {"eV": 0.73, "percent_on_the_guest": 10}}, "-3": {"nearest_atoms_Å": {"S": [2.26, 2.26, 2.27, 2.27], "Mo": [2.78, 2.79]}, "guest_off_its_site_Å": 0.59, "largest_move_of_a_host_atom_Å": 0.14, "the_cell's_moment_μB": 2, "moment_on_the_guest_μB": 0.45, "highest_filled_orbital": {"eV": 0.07, "percent_on_the_guest": 8}, "lowest_empty_orbital": {"eV": 0.97, "percent_on_the_guest": 2}}}}, "DD-RSH-CAM": {"moments_and_shares": "Hirshfeld's and Voronoi's, in our DFT code", "nearest_atoms_of_the_replaced_atom_Å": {"S": [2.39, 2.39, 2.39, 2.39, 2.39, 2.39]}, "by_charge": {"0": {"nearest_atoms_Å": {"S": [2.33, 2.33, 2.39, 2.39, 2.55], "Mo": [2.97]}, "guest_off_its_site_Å": 0.38, "largest_move_of_a_host_atom_Å": 0.23, "the_cell's_moment_μB": 3, "moment_on_the_guest_μB": 0.69, "highest_filled_orbital": {"eV": -0.41, "percent_on_the_guest": 2}, "lowest_empty_orbital": {"eV": 0.35, "percent_on_the_guest": 3}}, "-1": {"nearest_atoms_Å": {"S": [2.33, 2.33, 2.37, 2.37, 2.56, 2.94]}, "guest_off_its_site_Å": 0.37, "largest_move_of_a_host_atom_Å": 0.19, "the_cell's_moment_μB": 4, "moment_on_the_guest_μB": 0.73, "highest_filled_orbital": {"eV": -0.27, "percent_on_the_guest": 3}, "lowest_empty_orbital": {"eV": 0.68, "percent_on_the_guest": 5}}, "-2": {"nearest_atoms_Å": {"S": [2.32, 2.32, 2.32, 2.33, 2.85, 2.88], "Mo": [2.88, 2.89]}, "guest_off_its_site_Å": 0.43, "largest_move_of_a_host_atom_Å": 0.16, "the_cell's_moment_μB": 1, "moment_on_the_guest_μB": 0.65, "highest_filled_orbital": {"eV": -0.1, "percent_on_the_guest": 6}, "lowest_empty_orbital": {"eV": 0.86, "percent_on_the_guest": 3}}, "-3": {"nearest_atoms_Å": {"S": [2.3, 2.3, 2.31, 2.31, 2.82], "Mo": [2.86, 2.86]}, "guest_off_its_site_Å": 0.49, "largest_move_of_a_host_atom_Å": 0.15, "the_cell's_moment_μB": 2, "moment_on_the_guest_μB": 0.68, "highest_filled_orbital": {"eV": 0.02, "percent_on_the_guest": 5}, "lowest_empty_orbital": {"eV": 0.96, "percent_on_the_guest": 2}}}}}, "structure": {"host": {"relaxed_in": "r²SCAN+rVV10", "relaxed_by": "our DFT code", "cell": {"a": 3.175, "c": 18.585}, "sites": [["Mo", "3a", 0, 0, 0], ["S", "3a", 0, 0, 0.2497], ["S", "3a", 0, 0, 0.417]], "starting_structure": "a measured one from the Crystallography Open Database"}, "defect_in_r²SCAN+rVV10": {"supercell_vectors_Å": [[6.351, -3.667, -6.195], [0.0, 7.333, -6.195], [6.351, 3.667, 6.195]], "the_16_nearest_atoms_from_the_guest_by_charge_Å": {"0": [["S", -1.71, -0.64, 1.41], ["S", 1.71, -0.64, 1.41], ["S", -1.58, -0.57, -1.69], ["S", 1.58, -0.57, -1.69], ["S", 0.0, 2.16, 1.18], ["Mo", -1.62, -2.43, -0.18], ["Mo", 1.62, -2.43, -0.18], ["S", 0.0, 2.37, -1.91], ["Mo", -3.22, 0.32, -0.22], ["Mo", 3.23, 0.32, -0.21], ["Mo", -1.56, 3.15, -0.32], ["Mo", 1.57, 3.15, -0.32], ["S", 0.0, -3.34, 1.36], ["S", 0.0, -3.31, -1.74], ["S", -3.13, 2.19, 1.29], ["S", 3.14, 2.19, 1.29]], "-1": [["S", -1.7, -0.6, 1.42], ["S", 1.7, -0.6, 1.42], ["S", 1.57, -0.52, -1.67], ["S", -1.57, -0.52, -1.67], ["S", 0.0, 2.16, 1.19], ["Mo", -1.62, -2.41, -0.17], ["Mo", 1.62, -2.41, -0.17], ["S", 0.0, 2.37, -1.89], ["Mo", -3.24, 0.35, -0.2], ["Mo", 3.24, 0.35, -0.2], ["Mo", -1.58, 3.17, -0.29], ["Mo", 1.58, 3.17, -0.29], ["S", 0.0, -3.31, 1.37], ["S", 0.0, -3.27, -1.73], ["S", -3.14, 2.22, 1.3], ["S", 3.14, 2.22, 1.3]], "-2": [["S", -1.63, -0.36, -1.56], ["S", 1.63, -0.36, -1.56], ["S", 1.66, -0.38, 1.53], ["S", -1.66, -0.38, 1.53], ["Mo", -1.64, -2.22, -0.03], ["Mo", 1.64, -2.22, -0.03], ["S", 0.0, 2.51, 1.48], ["S", 0.0, 2.54, -1.6], ["Mo", 3.23, 0.56, -0.03], ["Mo", -3.23, 0.56, -0.04], ["S", 0.0, -3.1, 1.51], ["S", 0.0, -3.09, -1.57], ["Mo", 1.57, 3.39, -0.05], ["Mo", -1.56, 3.39, -0.05], ["S", -3.14, 2.41, 1.5], ["S", 3.14, 2.41, 1.5]]}}}, "notes": {"on all the methods": ["Charges from +3 to −5 were calculated, in a supercell of 48 atoms whose images lie 9.6 Å apart. There, at one mean-value k-point, away from Γ, VASP relaxed 142 defect structures with PBEsol, and then, with r²SCAN+rVV10, the best at each charge that the defect held. A relaxation stops, often at its first step in the second functional, once it is predicted to gain under 4 meV more in the first or 8 meV in the second (16 after its first step), and that gain is counted. One that runs out of steps may have up to 50 meV left. The size correction (after Kumagai and Oba) uses a static permittivity of 5.9 to 14.9 by axis. That correction takes the crystal as uniform, and served for the search's comparisons of sites, structures and spins in PBEsol and r²SCAN+rVV10, and for relaxation energies. For the formation energies and levels it was then replaced, in each functional and supercell, by a like correction for a Gaussian charge in a stack of dielectric slabs, one for each layer, with 0.7 Å of vacuum between them and the same overall permittivities. That includes a dipole across the nearest gap between layers, whose size was matched to the far atoms' potentials. None of the tests against measurements used the slabs. Of the structures in PBEsol, 76 began from random distortions, at charges of +2, +1, 0, −1, −2, −3 and −4. Where PBEsol left other forms near the best there, the lowest few were relaxed in r²SCAN+rVV10 too. Last, six in PBEsol began from the best structure of a nearby charge. That stage found no clearly lower state that is counted. Since the first supercell's size can decide between close structures, ten more of them, at charges of +1, −1, −2 and −3, were relaxed in r²SCAN+rVV10 in a larger one too. No clearly lower state came of that. Its best at −5 was so far from stable in PBEsol that it was taken no further.", "Only the nearest neighbours are listed, so longer bonds may be left out.", "Every value leaves out spin–orbit coupling, which in r²SCAN+rVV10 narrows the host's gap by 0.03 eV (3%).", "The host was relaxed with its symmetry kept. On a coarser k-mesh that both codes took, VASP's gap with the supercell's PAW files differs from our DFT code's in HSE06 by +0.014 eV (+1.0%), and in DD-RSH-CAM by +0.005 eV (+0.4%).", "DD-RSH-CAM's share of exact exchange comes from the electronic permittivity in r²SCAN, and wasn't made self-consistent. Fitted to the screening in the random-phase approximation on r²SCAN's bands, its inverse range is 1.39 Å⁻¹.", "The search can still miss a lower structure. In 91 settled defects of a random sample, twelve further random starting structures at each charge that they held lowered the least energy at some Fermi level by over 0.1 eV in 11, in r²SCAN's first supercell. The median of those falls was 0.4 eV (17% of the gap), and the largest 1.9 eV. Counting unstable charges too, 27 of 424 states fell by over 0.1 eV. This record's values include no such further random structures.", "To scale any error here, 0.1 eV is 7% of this crystal's gap in HSE06. The tests and other runs of ours that the methods' notes cite mostly used earlier builds of the programs."], "on r²SCAN+rVV10": ["Aligned by the mean electrostatic potential, HSE06's valence-band top lies 0.29 eV below r²SCAN+rVV10's, and its conduction-band bottom 0.11 eV above r²SCAN+rVV10's, whose gap is 1.03 eV with the supercell's settings. Unless it is said below, a deep level stays put while those edges move, so its depth changes by that edge's shift.", "With r²SCAN+rVV10, VASP also relaxed the states that are stable or nearly so in a larger supercell, of 96 atoms whose images lie 12.7 Å apart, and corrected them likewise. That changed their energies by +0.12 eV at +1, +0.08 eV at 0, +0.10 eV at −1, +0.12 eV at −2 and +0.18 eV at −3. In that cell they and the perfect crystal were last relaxed with four k-points in place of one, which by itself changed their energies by up to 0.08 eV. But at +1 the run with four can't be used, as it didn't finish, moved the far atoms too or brought one of the defect's levels into a band. So the energy there is less sure, and takes that change from the nearest charge that has its own. The results include those changes, while the structures and the relaxation that follows a capture are the first cell's. Any other charge takes the change of the nearest one that was repeated. Counting from the valence-band top, the first cell alone gave (+1/0) at 0.03 eV; (0/−1) at 0.41 eV; (−1/−2) at 0.96 eV; (−2/−3) at 1.39 eV. A still larger cell might move the formation energy by up to as much again, either way.", "No positive state was found to be stable in the gap (though +1 misses by under 0.01 eV).", "At a charge of −2, with one unpaired electron and 63% of the atoms' spin on one Cu and five Mo, it has 4 S at 2.29 Å and 2 Mo at 2.76 Å, where Mo had 6 S at 2.40 Å (of which 2 S are now 2.91 to 3.00 Å away), and lies 0.6 Å off the site. At a charge of −1, with four unpaired electrons and 71% of the atoms' spin on one Cu and six Mo, it has 5 S at 2.29 to 2.47 Å, where Mo had 6 S at 2.40 Å (of which 1 S is now 3.03 Å away), and lies 0.4 Å off the site. At a charge of 0, with three unpaired electrons, it has 5 S at 2.31 to 2.46 Å, where Mo had 6 S at 2.40 Å (of which 1 S is now 3.05 Å away), and lies 0.4 Å off the site.", "At a charge of 0 the defect can capture an electron from the conduction-band bottom, which frees 1.00 eV. The atoms then move, by 0.6 amu^½ Å in mass-weighted distance, and give 0.03 eV to phonons, so the emission peaks at 0.97 eV. They relax too little within the cell for the phonons' energy to be told from noise, but by a classical estimate the band is 0.09 eV wide at half its height at 300 K. As it came, that energy is 38 meV, for a Huang–Rhys factor of 0.8, which is only for information. The two states' parabolas cross 8.3 eV up, which is the classical barrier to capture without light. Any error in HSE06's gap passes into these energies. This isn't the light of a transition within Cu's own d or f shells, which wasn't calculated. With so little relaxation the barrier can't be told from noise either. In our tests of an earlier version of this method in GaN, emission peaks were 0.15 to 0.9 eV too low, or 4 to 26% of its gap.", "Each layer's mean position in its plane was held, since in a supercell one defect can make whole layers slide, as it couldn't in a large crystal. Where Cu has a partly filled d or f shell, its levels are less sure, since r²SCAN misplaces such a shell. The spin isn't settled, since in the first supercell, with five unpaired electrons the charge of 0 lies only about 0.02 eV higher than with three; and with two unpaired electrons the charge of −1 lies only about 0.10 eV higher than with four; and with three unpaired electrons the charge of −2 lies only about 0.01 eV higher than with one.", "With the Fermi level at the valence-band top, the formation energy is 5.08 eV at a charge of +3. By these runs that charge is never stable, and in a larger cell the defect may not keep it.", "The size correction reaches 3.2 eV in the first supercell, so the energy at a charge of −3 and −4 is less sure.", "The chemical potentials rest on energies at 0 K in r²SCAN+rVV10, by our DFT code, of the elements, the host and any competing phases, each relaxed within its symmetry and searched for lower magnetic states in small cells. Those phases were picked from lists of known and predicted crystals by earlier calculations and learned potentials' estimates, so one may have been missed. Unmeasured cells that seem to be only the host with a little of the guest weren't counted.", "The formation energy depends only on the difference between the two chemical potentials, and other pairs may give the same."], "on HSE06": ["Our DFT code then relaxed the perfect cell and 16 of the defect's structures in HSE06, on the same lattice but without dispersion forces. The perfect cell's atoms moved by up to 0.02 Å, which gained 0.12 eV, and the defect's structures were given the same moves beforehand. The valence-band top and the gap of 1.30 eV are HSE06's by our DFT code for the crystal's own cell, whose atoms were relaxed likewise, but on a k-mesh and with its symmetry kept. That narrowed the gap by 0.13 eV.", "At each structure's end our DFT code searched for a lower electronic state, with the net spin free. The atoms were held in that search, so it can miss a state that is lower only once they have moved. For the states that count it found none more than 0.03 eV lower.", "At a charge of −4 the defect was also relaxed from the structure and spin that it has in DD-RSH-CAM, which gave no clearly lower state that it holds tightly.", "With r²SCAN+rVV10, VASP also relaxed the states that are stable or nearly so in a larger supercell, of 96 atoms whose images lie 12.7 Å apart, and corrected them likewise. That changed their energies by +0.12 eV at +1, +0.08 eV at 0, +0.10 eV at −1, +0.12 eV at −2 and +0.18 eV at −3. In that cell they and the perfect crystal were last relaxed with four k-points in place of one, which by itself changed their energies by up to 0.08 eV. But at +1 the run with four can't be used, as it didn't finish, moved the far atoms too or brought one of the defect's levels into a band. So the energy there is less sure, and takes that change from the nearest charge that has its own. HSE06 wasn't run in that cell, and its energies at those charges are given the same changes. Any other charge takes the change of the nearest one that was repeated.", "As the Fermi level rises through the gap, the defect's charge goes from 0 to −1, then −2, then −3. (0/−1) lies 0.21 eV above the valence-band top and 1.08 eV below the conduction-band bottom. (−1/−2) lies 0.80 eV above the valence-band top and 0.50 eV below the conduction-band bottom. (−2/−3) lies 1.23 eV above the valence-band top and 0.06 eV below the conduction-band bottom. No positive state was found to be stable in the gap (though the crossing (+1/0) lies only 0.19 eV inside the valence band).", "Counting from the valence-band top, the study from r²SCAN+rVV10's energies, in HSE06's gap of 1.43 eV on r²SCAN's structure, has (0/−1) at 0.43 eV; (−1/−2) at 0.98 eV.", "At a charge of −3, with two unpaired electrons and 53% of the atoms' spin on two Mo and one Cu, it has 4 S at 2.27 Å, where Mo had 6 S at 2.39 Å (of which 2 S are now 2.84 to 3.04 Å away), and lies 0.6 Å off the site. At a charge of −2, with one unpaired electron and 61% of the atoms' spin on five Mo and one Cu, it has 4 S at 2.28 Å, where Mo had 6 S at 2.39 Å (of which 2 S are now 2.88 to 2.97 Å away), and lies 0.6 Å off the site. At a charge of −1, with four unpaired electrons and 71% of the atoms' spin on one Cu, six Mo and one S, it has 5 S at 2.29 to 2.49 Å, where Mo had 6 S at 2.39 Å (of which 1 S is now 3.01 Å away), and lies 0.4 Å off the site. At a charge of 0, with three unpaired electrons, it has 5 S at 2.30 to 2.47 Å, where Mo had 6 S at 2.39 Å (of which 1 S is now 3.03 Å away), and lies 0.4 Å off the site.", "The defect's own relaxation in HSE06 gained 0.03 eV at +3, 0.02 eV at +2, 0.02 eV at +1, 0.02 eV at 0, 0.02 eV at −1, 0.03 eV at −2, 0.02 eV at −3 and 0.02 eV at −4.", "At a charge of 0 the defect can capture an electron from the conduction-band bottom, which frees 1.08 eV. The atoms then move, by 0.7 amu^½ Å in mass-weighted distance, and give 0.04 eV to phonons, so the emission peaks at 1.05 eV. They relax too little within the cell for the phonons' energy to be told from noise, but by a classical estimate the band is 0.10 eV wide at half its height at 300 K. As it came, that energy is 36 meV, for a Huang–Rhys factor of 1.0, which is only for information. The two states' parabolas cross 7.8 eV up, which is the classical barrier to capture without light. Any error in HSE06's gap passes into these energies. This isn't the light of a transition within Cu's own d or f shells, which wasn't calculated. With so little relaxation the barrier can't be told from noise either. This hybrid's light, as it's calculated here, wasn't checked against measurement.", "Each layer's mean position in its plane was held, since in a supercell one defect can make whole layers slide, as it couldn't in a large crystal. Where Cu has a partly filled d or f shell, its levels are less sure, since its starting structures and spins come from semilocal functionals, and a hybrid too can misplace such a shell. That near the conduction-band bottom, and at so high a charge, (−2/−3) may not lie in the gap at all, given the error of the correction for the cell's size."], "on DD-RSH-CAM": ["Our DFT code then relaxed the perfect cell and 16 of the defect's structures in DD-RSH-CAM, on the same lattice but without dispersion forces. The perfect cell's atoms moved by up to 0.02 Å, which gained 0.13 eV, and the defect's structures were given the same moves beforehand. The valence-band top and the gap of 1.32 eV are DD-RSH-CAM's by our DFT code for the crystal's own cell, whose atoms were relaxed likewise, but on a k-mesh and with its symmetry kept. That narrowed the gap by 0.13 eV. DD-RSH-CAM's share of exact exchange falls from 100% at short range to 8% at long range, which is the inverse of the crystal's electronic permittivity, and is half way between at 0.3 Å. Where a band edge is made of d levels whose shell isn't full, DD-RSH-CAM's gap can be far too wide: by 1 to 3 eV in the monoxides from MnO to NiO (Liu et al., 2020, J. Phys.: Condens. Matter 32, 015502). In our tests it is 0.7 eV too wide in TiO₂, whose shell is empty, and in LiCoO₂, whose cobalt has no moment, it is 6.5 eV where HSE06 gives 4.2.", "At each structure's end our DFT code searched for a lower electronic state, with the net spin free. The atoms were held in that search, so it can miss a state that is lower only once they have moved. At a charge of +3 the state that counts is that search's, with opposed moments and no net spin, and lies 0.22 eV below the state with no net spin from which the search began, which is part of its gain on relaxing.", "At a charge of −4 the defect was also relaxed from the structure and spin that it has in HSE06, which gave no clearly lower state that it holds tightly.", "With r²SCAN+rVV10, VASP also relaxed the states that are stable or nearly so in a larger supercell, of 96 atoms whose images lie 12.7 Å apart, and corrected them likewise. That changed their energies by +0.12 eV at +1, +0.08 eV at 0, +0.10 eV at −1, +0.12 eV at −2 and +0.18 eV at −3. In that cell they and the perfect crystal were last relaxed with four k-points in place of one, which by itself changed their energies by up to 0.08 eV. But at +1 the run with four can't be used, as it didn't finish, moved the far atoms too or brought one of the defect's levels into a band. So the energy there is less sure, and takes that change from the nearest charge that has its own. DD-RSH-CAM wasn't run in that cell, and its energies at those charges are given the same changes. Any other charge takes the change of the nearest one that was repeated.", "As the Fermi level rises through the gap, the defect's charge goes from 0 to −1, then −2, then −3. (0/−1) lies 0.18 eV above the valence-band top and 1.14 eV below the conduction-band bottom. (−1/−2) lies 0.73 eV above the valence-band top and 0.59 eV below the conduction-band bottom. (−2/−3) lies 1.20 eV above the valence-band top and 0.12 eV below the conduction-band bottom. No positive state was found to be stable in the gap (though the crossing (+1/0) lies only 0.26 eV inside the valence band).", "Counting from the valence-band top, the study from r²SCAN+rVV10's energies, in HSE06's gap of 1.4 eV, has (0/−1) at 0.43 eV; (−1/−2) at 0.98 eV. That puts (0/−1) 1.00 eV and (−1/−2) 0.45 eV below HSE06's conduction-band bottom.", "At a charge of −3, with two unpaired electrons and 62% of the atoms' spin on one Cu and two Mo, it has 4 S at 2.31 Å, where Mo had 6 S at 2.39 Å (of which 2 S are now 2.82 to 2.94 Å away), and lies 0.5 Å off the site. At a charge of −2, with one unpaired electron and 73% of the atoms' spin on one Cu and four Mo, it has 4 S at 2.32 Å, where Mo had 6 S at 2.39 Å (of which 2 S are now 2.85 to 2.88 Å away), and lies 0.4 Å off the site. At a charge of −1, with four unpaired electrons and 73% of the atoms' spin on one Cu and six Mo, it has 5 S at 2.33 to 2.56 Å, where Mo had 6 S at 2.39 Å (of which 1 S is now 2.94 Å away), and lies 0.4 Å off the site. At a charge of 0, with three unpaired electrons and 51% of the atoms' spin on one Cu and three Mo, it has 5 S at 2.33 to 2.55 Å, where Mo had 6 S at 2.39 Å (of which 1 S is now 2.99 Å away), and lies 0.4 Å off the site.", "The defect's own relaxation in DD-RSH-CAM gained 0.27 eV at +3, 0.09 eV at +2, 0.08 eV at +1, 0.08 eV at 0, 0.08 eV at −1, 0.10 eV at −2, 0.09 eV at −3 and 0.13 eV at −4.", "At a charge of 0 the defect can capture an electron from the conduction-band bottom, which frees 1.14 eV. The atoms then move, by 0.7 amu^½ Å in mass-weighted distance, and give 0.05 eV to phonons, so the emission peaks at 1.09 eV. They relax too little within the cell for the phonons' energy to be told from noise, but by a classical estimate the band is 0.12 eV wide at half its height at 300 K. As it came, that energy is 34 meV, for a Huang–Rhys factor of 1.4, which is only for information. The two states' parabolas cross 6.4 eV up, which is the classical barrier to capture without light. Any error in DD-RSH-CAM's gap passes into these energies. This isn't the light of a transition within Cu's own d or f shells, which wasn't calculated. With so little relaxation the barrier can't be told from noise either. This hybrid's light, as it's calculated here, wasn't checked against measurement.", "Each layer's mean position in its plane was held, since in a supercell one defect can make whole layers slide, as it couldn't in a large crystal. Where Cu has a partly filled d or f shell, its levels are less sure, since its starting structures and spins come from semilocal functionals, and a hybrid too can misplace such a shell. That near the conduction-band bottom, and at so high a charge, (−2/−3) may not lie in the gap at all, given the error of the correction for the cell's size."]}, "run_times": ["HSE06 single point, with a search for lower states, in our DFT code, 2 runs (48 atoms): 235 to 248 s each on 8 vCPUs (AMD EPYC, Intel Xeon).", "HSE06 relaxation, with a search for lower states, in our DFT code, 17 runs (48 atoms): 135 to 3,471 s each on 8 vCPUs (AMD EPYC, Intel Xeon).", "HSE06 band edges of the host in our DFT code, 2 runs (3 atoms): 19 to 21 s each on 16 vCPUs (Intel Xeon).", "HSE06 relaxation of the host's own cell in our DFT code (3 atoms): 12 s on 8 vCPUs (AMD EPYC).", "DD-RSH-CAM single point, with a search for lower states, in our DFT code, 2 runs (48 atoms): 312 to 827 s each on 8 vCPUs (AMD EPYC, Intel Xeon).", "DD-RSH-CAM relaxation, with a search for lower states, in our DFT code, 17 runs (48 atoms): 213 to 4,273 s each on 8 vCPUs (AMD EPYC, Intel Xeon).", "DD-RSH-CAM band edges of the host in our DFT code, 2 runs (3 atoms): 25 to 49 s each on 16 vCPUs (Intel Xeon).", "DD-RSH-CAM relaxation of the host's own cell in our DFT code (3 atoms): 15 s on 8 vCPUs (Intel Xeon).", "HSE06 single point of a reference in our DFT code, 2 runs (1 atoms): 14 to 25 s each on 8 vCPUs (AMD EPYC).", "r²SCAN+rVV10 single point, with a search for lower states, in our DFT code, 4 runs (48 atoms): 67 to 531 s each on 8 vCPUs (AMD EPYC, Intel Xeon).", "r²SCAN+rVV10 single point of a reference in our DFT code, 2 runs (1 atoms): 3 to 4 s each on 8 vCPUs (AMD EPYC)."]}